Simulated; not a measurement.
{"formula": "Mg2CoIrP2", "space_group": "Ibam", "property": "Mössbauer parameters", "of": {"nucleus": "193Ir"}, "method": {"name": "r²SCAN", "program": "dft", "known_error": "These runs use the DFT code's usual PAW data, as the ground state did."}, "notes": ["The hyperfine field rests on the calculated magnetic order, leaves out its orbital and dipolar parts, which can be as large, and isn't given as a value. It has hardly been tested at this nucleus, and may be several times off.", "Spin–orbit coupling is left out, which can move the gradients at and beside Ir. In our tests it moved some heavy elements' by next to nothing, and Bi's in Bi₂Se₃ by over half.", "The gradients are those of the magnetic state, whose order, uneven filling of the orbitals or slight distortion can give a site a gradient or an asymmetry that the structure's symmetry forbids.", "Where the asymmetry is near 1, the signs and Vzz's axis say little.", "The remaining notes are on the crystal's structure and ground state.", "r²SCAN puts the magnetic metals Cr, Fe and Co too low in energy beside many of their compounds, so one that has been made can seem unstable, most of all where that element is among its competing phases.", "r²SCAN can give a metal moments that are too large, or that the real one lacks, and can choose the wrong order."], "caution": "The crystal's structure or ground state is in some doubt; see the notes after the results.", "values": {"sites": {"Ir": {"isomer_shift_mm_per_s": -0.67, "quadrupole_splitting_mm_per_s": -0.29, "Vzz_1e21_V_per_m2": -1.66, "asymmetry": 0.93, "Vzz_axis": "along c", "contact_hyperfine_field_T": null}}}, "structure": {"cell": {"a": 5.561, "b": 11.681, "c": 5.509}, "sites": [["Mg", "8j", 0.2524, 0.3348, 0], ["Co", "4a", 0, 0, 0.25], ["Ir", "4b", 0.5, 0, 0.25], ["P", "8j", 0.2256, 0.1124, 0]], "relaxed_in": "r²SCAN", "starting_structure": "a calculated one from the Alexandria database"}, "ground_state": {"method": "r²SCAN", "program": "dft", "energy_above_hull_meV_per_atom": 114, "magnetic_order": "antiferromagnetic", "kind_of_order_is_decided_in_this_method": false}, "notes_on_the_results": {"notes": ["The parameters are for atoms at rest. Velocities are for the γ ray of 73 keV. The splitting has the sign of eQVzz, for the ground level's tabulated quadrupole moment Q of +751 mb (Stone, IAEA, INDC(NDS)-0833, 2021).", "At Ir, a coarser mesh of k-points changes the quadrupole splitting by 0.02 mm/s.", "At Ir the calculation gives a contact hyperfine field of size 22.5 T.", "By Löwdin's projections in the DFT code, Ir's d orbitals hold 8.30 electrons, and dxy + dx²−y² − (dxz + dyz)/2 − dz² is +0.15, with z along the axis of Vzz. These counts move charge from anions to cations, so they compare only between sites with like neighbours, and to about 0.03 electron. A positive imbalance makes Vzz more positive, but uneven p orbitals, which aren't counted, often outweigh it.", "The isomer shift is against Ir metal, from the density at the nucleus by a straight line that is fitted to the measured shifts of 7 sites. So few sites make the known error itself unsure, and five of them are complex ions, which we calculated in salts of our own choice.", "The remaining notes are on the crystal's structure and ground state.", "The magnetic order is undecided, since the lowest states are too close to rank with confidence."]}, "run_times": {"this_property": ["r²SCAN single point with electric field gradients (24 atoms, 512 k-points, spin-polarised): 3.0 min on 16 vCPUs (Intel Xeon).", "r²SCAN single point with electric field gradients on a coarser k-mesh as a check (24 atoms, 252 k-points, spin-polarised): 59 s on 16 vCPUs (Intel Xeon).", "r²SCAN single point (24 atoms, 294 k-points, spin-polarised): 1.9 min on 16 vCPUs (Intel Xeon).", "Together these used 95 vCPU-minutes."]}}